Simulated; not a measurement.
{"material": "amorphous Ti₀.₈Ca₀.₂O₁.₈ on Si", "family": "amorphous insulators on silicon, germanium and other cubic channels", "design": {"channel": "Si", "host": "Ti", "guest": "Ca", "share": 0.2, "nitrogen": 0}, "what": "one cell of amorphous Ti₀.₈Ca₀.₂O₁.₈", "formula": "Ca8Ti32O72", "method": "Quenched from the melt with the learned potential PET-MAD, which also gave the vibrations, and relaxed with its cell in r²SCAN (our DFT code). The gap with vibrations is from one snapshot, so its difference from the gap at rest is noisy. A gap is at Γ. It passes over one filled level for every 20 anions, and up to as many empty ones that are spread over fewer than ten atoms. The number of empty levels that are passed over is 1 in r²SCAN, 1 in HSE06, and in dielectric-dependent PBE0 1 at rest and 0 in the snapshot. So those four gaps may not all end on the same level. With no empty level passed over in each, and the same filled ones, the gaps would be 3.37, 4.56, 5.20 and 4.82 eV. Our DFT code is version 0.2.0, and VASP is version 6.6.1, in our patched build r10. PET-MAD gives forces in two ways, as the gradient of its energy and by a quicker direct prediction, which needn't agree with it. This cell was quenched with the gradient, and the glasses in the method's own check against measurements with the direct forces. The optical permittivity is from r²SCAN in VASP.", "check_against_measurements": {"summary": "This method failed its check, against internal photoemission from one group on 12 channels and photoemission from seven groups on silicon. Between channels, a change in the insulator's conduction edge over the channel's valence edge was 0.68 eV off (root mean square), where 0.5 was allowed and predicting no change gives 0.70. A change of insulator was 0.69 eV off for electrons, against 0.64, and 0.87 for holes, against 0.92. Without silica, both were about twice as far off as predicting no change. Against internal photoemission, the conduction edges of insulators other than silica lay 0.5 eV too low on silicon, on average, and 0.5 eV too high on germanium. Barriers for holes were 0.7 eV too high on average, and Al₂O₃'s and HfO₂'s on silicon 0.9 to 2.3 eV too high. Nine of the alloy channels weren't compared, SiGe among them. The channel's gap, which the barrier for electrons subtracts, is unchecked, as are the density, the permittivity and the bonds.", "properties": {}}, "caveats": ["By our own rule, a cell is partly crystallised if its cations' strongest Bragg peak is over half a perfect crystal's. Glassy ones have 0.15 to 0.4 of it, and some lie between.", "The hybrid's gaps of these glasses can miss those of real films by about 2 eV either way. Silica's is 9.9 eV against a measured 8.9 (Afanas'ev and Stesmans, 2000)."], "quench_ps": 14.7, "partly_crystallised": false, "density_g_cm3": 3.291, "optical_permittivity_zz": 4.222, "gap_ev": {"r2scan": 3.442, "hse06": 4.62, "dielectric_dependent_pbe0": 5.262, "dielectric_dependent_pbe0_with_vibrations": 4.821}, "cations": {"Ca": {"anions_around": 6.125, "median_bond_angstrom": 2.378}, "Ti": {"anions_around": 5.125, "median_bond_angstrom": 1.9}}, "largest_force_left_ev_angstrom": 0.033, "structure_from_learned_potential": {"lattice_angstrom": [[11.503, 0.0, 0.0], [0.0, 11.503, 0.0], [0.0, 0.0, 11.503]], "sites_fractional": [["O", 0.7477, 0.8485, 0.1461], ["O", 0.8336, 0.6894, 0.7911], ["O", 0.6809, 0.2821, 0.0303], ["Ti", 0.8825, 0.6966, 0.498], ["O", 0.3954, 0.6741, 0.9158], ["Ti", 0.7212, 0.2935, 0.5996], ["Ti", 0.1853, 0.5345, 0.2335], ["O", 0.2919, 0.634, 0.7175], ["Ti", 0.3907, 0.4025, 0.8353], ["O", 0.1649, 0.6238, 0.0206], ["O", 0.9268, 0.3044, 0.0608], ["O", 0.9212, 0.0862, 0.0367], ["O", 0.188, 0.1545, 0.7197], ["O", 0.3338, 0.0304, 0.8708], ["O", 0.0957, 0.6525, 0.7885], ["Ti", 0.1494, 0.6073, 0.6339], ["Ti", 0.6292, 0.4239, 0.0314], ["Ti", 0.2233, 0.1629, 0.8681], ["O", 0.2215, 0.7016, 0.526], ["Ti", 0.2351, 0.6774, 0.8825], ["O", 0.2236, 0.8285, 0.926], ["Ca", 0.7768, 0.1646, 0.165], ["Ti", 0.184, 0.0813, 0.5657], ["Ti", 0.7037, 0.5759, 0.6977], ["O", 0.8263, 0.4451, 0.2301], ["O", 0.3388, 0.4994, 0.2115], ["O", 0.5702, 0.4823, 0.3922], ["O", 0.3696, 0.0419, 0.5882], ["Ti", 0.9438, 0.9625, 0.9269], ["O", 0.369, 0.4145, 0.4273], ["O", 0.7587, 0.2209, 0.7342], ["O", 0.4701, 0.6071, 0.5616], ["Ca", 0.1301, 0.8203, 0.3921], ["O", 0.5858, 0.0329, 0.1404], ["O", 0.5906, 0.97, 0.5713], ["O", 0.2594, 0.4797, 0.8877], ["Ti", 0.8973, 0.4686, 0.106], ["O", 0.9888, 0.835, 0.243], ["Ca", 0.8305, 0.3264, 0.8794], ["O", 0.8356, 0.3662, 0.5427], ["O", 0.9382, 0.6215, 0.3859], ["Ca", 0.435, 0.6477, 0.1062], ["O", 0.5034, 0.1383, 0.7314], ["O", 0.3507, 0.2634, 0.8814], ["O", 0.8173, 0.9713, 0.5887], ["Ti", 0.0231, 0.1585, 0.371], ["Ti", 0.7174, 0.0215, 0.4644], ["Ti", 0.5151, 0.7669, 0.8597], ["Ca", 0.5943, 0.6927, 0.4128], ["O", 0.8175, 0.0111, 0.3251], ["O", 0.5361, 0.2735, 0.5301], ["O", 0.7683, 0.501, 0.0019], ["Ti", 0.3677, 0.7235, 0.6011], ["O", 0.7293, 0.1662, 0.4926], ["Ti", 0.5834, 0.865, 0.1208], ["Ti", 0.469, 0.4155, 0.283], ["O", 0.1668, 0.69, 0.2375], ["O", 0.4228, 0.8754, 0.0466], ["O", 0.4314, 0.8163, 0.4716], ["O", 0.1315, 0.2857, 0.9533], ["O", 0.4011, 0.3762, 0.6741], ["O", 0.903, 0.2227, 0.31], ["O", 0.9908, 0.4811, 0.9054], ["O", 0.2031, 0.9159, 0.1604], ["Ti", 0.4365, 0.9934, 0.7527], ["Ca", 0.7992, 0.7333, 0.9844], ["O", 0.1746, 0.4529, 0.608], ["O", 0.5964, 0.6691, 0.7731], ["O", 0.8187, 0.4757, 0.7526], ["O", 0.1376, 0.0695, 0.9745], ["O", 0.1527, 0.0317, 0.3873], ["Ti", 0.2891, 0.9436, 0.0144], ["O", 0.5337, 0.7732, 0.2315], ["Ca", 0.9364, 0.4197, 0.3926], ["O", 0.3677, 0.0314, 0.3385], ["Ti", 0.1254, 0.4532, 0.9752], ["O", 0.7367, 0.6399, 0.5613], ["O", 0.2834, 0.2267, 0.5232], ["Ti", 0.2191, 0.3732, 0.4809], ["O", 0.9804, 0.8232, 0.5233], ["O", 0.524, 0.4419, 0.9107], ["O", 0.9928, 0.8267, 0.9978], ["O", 0.1514, 0.4846, 0.3737], ["Ti", 0.0505, 0.7416, 0.1209], ["O", 0.0916, 0.2855, 0.4266], ["O", 0.5762, 0.0296, 0.3636], ["Ti", 0.4795, 0.1013, 0.2352], ["O", 0.0156, 0.1003, 0.539], ["Ti", 0.0428, 0.1884, 0.062], ["O", 0.5522, 0.4843, 0.1593], ["O", 0.9383, 0.6354, 0.1127], ["O", 0.6001, 0.7501, 0.9988], ["O", 0.1071, 0.1583, 0.2084], ["O", 0.3453, 0.0932, 0.1329], ["Ti", 0.4988, 0.4504, 0.5353], ["Ti", 0.9402, 0.5842, 0.7734], ["Ti", 0.8353, 0.8637, 0.2756], ["Ti", 0.4651, 0.9696, 0.4722], ["O", 0.084, 0.448, 0.1355], ["Ca", 0.7122, 0.0281, 0.7503], ["O", 0.7682, 0.7916, 0.3985], ["O", 0.9771, 0.9862, 0.771], ["O", 0.4922, 0.2614, 0.2554], ["O", 0.9807, 0.5983, 0.6147], ["O", 0.155, 0.9408, 0.6083], ["Ti", 0.974, 0.9609, 0.6152], ["Ti", 0.2308, 0.0457, 0.2405], ["O", 0.6257, 0.4431, 0.6398], ["O", 0.4067, 0.8282, 0.7176], ["Ti", 0.4227, 0.2192, 0.6171], ["O", 0.7992, 0.928, 0.9066], ["O", 0.5561, 0.9289, 0.8337]]}, "structure_after_r2scan": {"lattice_angstrom": [[11.71, 0.273, -0.337], [0.273, 11.465, -0.099], [-0.337, -0.099, 11.309]], "sites_fractional": [["O", 0.747, 0.8304, 0.1524], ["O", 0.8412, 0.6931, 0.7783], ["O", 0.6954, 0.268, 0.0289], ["Ti", 0.8659, 0.7183, 0.5081], ["O", 0.397, 0.6733, 0.9104], ["Ti", 0.7152, 0.2819, 0.5788], ["Ti", 0.1931, 0.5418, 0.2435], ["O", 0.2861, 0.6407, 0.7128], ["Ti", 0.3919, 0.4032, 0.8417], ["O", 0.165, 0.6339, 0.0161], ["O", 0.9441, 0.3184, 0.0491], ["O", 0.9344, 0.0969, 0.0297], ["O", 0.1859, 0.1554, 0.7274], ["O", 0.3397, 0.0298, 0.8817], ["O", 0.0939, 0.6555, 0.7764], ["Ti", 0.1466, 0.6113, 0.6241], ["Ti", 0.64, 0.4109, 0.0382], ["Ti", 0.2316, 0.1669, 0.878], ["O", 0.2137, 0.7028, 0.5157], ["Ti", 0.2347, 0.6811, 0.8785], ["O", 0.2239, 0.8332, 0.9203], ["Ca", 0.7748, 0.1169, 0.1523], ["Ti", 0.1865, 0.0788, 0.5742], ["Ti", 0.7059, 0.5641, 0.6908], ["O", 0.856, 0.4538, 0.2358], ["O", 0.3444, 0.5046, 0.2123], ["O", 0.5605, 0.4746, 0.4003], ["O", 0.3673, 0.0401, 0.5949], ["Ti", 0.947, 0.9698, 0.9238], ["O", 0.3624, 0.4064, 0.4271], ["O", 0.7558, 0.2181, 0.7209], ["O", 0.4602, 0.6056, 0.5644], ["Ca", 0.1234, 0.8355, 0.3924], ["O", 0.5855, 0.0227, 0.1391], ["O", 0.5895, 0.9648, 0.5751], ["O", 0.2628, 0.4861, 0.8899], ["Ti", 0.9068, 0.4753, 0.1035], ["O", 0.984, 0.8422, 0.2371], ["Ca", 0.8304, 0.3208, 0.8734], ["O", 0.8223, 0.3562, 0.5234], ["O", 0.8994, 0.6706, 0.368], ["Ca", 0.4458, 0.6336, 0.1012], ["O", 0.5038, 0.1316, 0.7419], ["O", 0.3574, 0.2649, 0.8861], ["O", 0.8177, 0.9819, 0.5966], ["Ti", 0.0302, 0.1663, 0.3692], ["Ti", 0.7132, 0.0016, 0.4567], ["Ti", 0.5147, 0.7571, 0.8551], ["Ca", 0.5847, 0.6906, 0.4221], ["O", 0.8077, 0.9873, 0.3226], ["O", 0.5277, 0.2632, 0.5349], ["O", 0.768, 0.4895, 0.0015], ["Ti", 0.357, 0.7256, 0.5959], ["O", 0.7123, 0.1534, 0.4712], ["Ti", 0.5806, 0.8524, 0.1284], ["Ti", 0.4696, 0.4091, 0.2821], ["O", 0.1625, 0.6959, 0.2422], ["O", 0.4205, 0.867, 0.0601], ["O", 0.4185, 0.8162, 0.4701], ["O", 0.1449, 0.2926, 0.9612], ["O", 0.4039, 0.3775, 0.6786], ["O", 0.9058, 0.1872, 0.2886], ["O", 0.9983, 0.4925, 0.9009], ["O", 0.2076, 0.9225, 0.166], ["Ti", 0.4352, 0.99, 0.7624], ["Ca", 0.7971, 0.747, 0.9704], ["O", 0.1758, 0.4545, 0.6139], ["O", 0.6064, 0.6599, 0.7756], ["O", 0.8301, 0.4724, 0.7445], ["O", 0.1497, 0.0765, 0.9801], ["O", 0.157, 0.0383, 0.389], ["Ti", 0.2883, 0.9429, 0.0209], ["O", 0.5411, 0.7542, 0.235], ["Ca", 0.9345, 0.4566, 0.4199], ["O", 0.37, 0.0538, 0.3483], ["Ti", 0.1329, 0.4633, 0.9759], ["O", 0.7362, 0.6301, 0.555], ["O", 0.2756, 0.2282, 0.5324], ["Ti", 0.2132, 0.3735, 0.4823], ["O", 0.9755, 0.8321, 0.527], ["O", 0.5259, 0.4394, 0.9198], ["O", 0.9961, 0.831, 0.9907], ["O", 0.148, 0.5007, 0.382], ["Ti", 0.0466, 0.7432, 0.118], ["O", 0.0771, 0.3062, 0.4271], ["O", 0.5682, 0.9956, 0.3581], ["Ti", 0.4807, 0.0953, 0.2347], ["O", 0.0182, 0.1071, 0.5362], ["Ti", 0.0532, 0.1986, 0.062], ["O", 0.5588, 0.467, 0.1657], ["O", 0.9346, 0.6435, 0.1014], ["O", 0.6003, 0.7442, 0.0007], ["O", 0.1221, 0.1773, 0.2135], ["O", 0.3465, 0.0885, 0.1324], ["Ti", 0.4861, 0.4459, 0.5397], ["Ti", 0.9449, 0.5835, 0.7611], ["Ti", 0.8355, 0.8339, 0.2866], ["Ti", 0.4631, 0.9654, 0.4752], ["O", 0.0954, 0.4622, 0.1365], ["Ca", 0.6969, 0.0328, 0.7481], ["O", 0.7455, 0.8151, 0.4283], ["O", 0.9889, 0.9938, 0.7736], ["O", 0.4961, 0.2524, 0.2555], ["O", 0.9759, 0.5952, 0.5938], ["O", 0.1582, 0.9383, 0.6087], ["Ti", 0.9721, 0.9747, 0.6148], ["Ti", 0.2367, 0.055, 0.2455], ["O", 0.6255, 0.4359, 0.6364], ["O", 0.406, 0.8262, 0.7184], ["Ti", 0.4219, 0.2154, 0.6232], ["O", 0.8019, 0.9425, 0.9044], ["O", 0.5572, 0.9186, 0.8405]]}, "run_times": ["r²SCAN and HSE06 on the channel's crystal in our DFT code (8 atoms): 26 s on 16 vCPUs (Intel Xeon).", "melt and quench of the insulator on the channel with PET-MAD, 10 runs (216 atoms): 428 to 1,258 s each on 16 vCPUs (AMD EPYC, Intel Xeon).", "r²SCAN relaxation of the stack in our DFT code, 10 runs (216 atoms): 122 to 504 s each on 16 vCPUs (AMD EPYC, Intel Xeon).", "melt, quench and vibrations of the glass with PET-MAD, on its energy's gradient, 6 runs (112 atoms): 3,859 to 4,606 s each on 4 vCPUs (AMD EPYC).", "r²SCAN relaxation of the glass in our DFT code, 6 runs (112 atoms): 233 to 570 s each on 16 vCPUs (AMD EPYC, Intel Xeon).", "levels of the glass in our DFT code, once with HSE06 and twice with dielectric-dependent PBE0, 6 runs (112 atoms): 355 to 627 s each on 16 vCPUs (AMD EPYC, Intel Xeon)."]}